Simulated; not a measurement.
{"material": "amorphous Ga₁₂As₁₀Ge₆Se₇₂", "family": "infrared chalcogenide glasses", "design": {"base": "Se", "second": "Ge", "second_percent": 6, "third": "Ga", "third_percent": 12, "fourth": "As", "fourth_percent": 10}, "nominal_atomic_percent": {"As": 10.0, "Ga": 12.0, "Ge": 6.0, "Se": 72.0}, "method": "One cell of this glass. A learned potential (a NEP) made a melt of about 100 atoms at 1400 K. The DFT code then cooled it on r²SCAN+rVV10's own forces, from 1200 to 300 K at 14 K/ps under 0.3 GPa, at Γ, with large-core PAW datasets, a cutoff of 300 eV, a smearing of 0.15 eV, steps of 10 fs and a loose convergence of the electrons. It then relaxed the atoms and the volume at 0 K, with its usual datasets. One cell's values scatter about the glass's. The load was chosen to bring six trial glasses near their measured densities when a learned potential cooled them. So fast a quench leaves more disorder than a real glass has, and the composition may really crystallise or unmix. The DFT code calculated the cells in r²SCAN+rVV10 at Γ, without spin. A cell counts as relaxed if no force is over 0.15 eV/Å. A learned potential proposes how the ions follow a strain or a field, and directions in which it slides are pinned. That can leave one cell's modulus a fifth too high. The moduli are Voigt's averages, an upper bound. Neighbours are counted within 0.4 Å of the sum of their covalent radii but not across four-membered rings, and their means are over the atoms. The mean bond length averages each kind of bond's median. The formation energy is from the elements' crystals, in the same build and at the same cutoff but on their own k-meshes, with no correction. The electrons' responses are plain r²SCAN's. ε∞ and the Born charges are by perturbation theory, on a shifted 2×2×2 mesh. The spectrum is the DFT code's, of independent electrons on a 2×2×2 mesh, with the empty bands raised by HSE06's shift. Tauc's line is fitted where α is 100,000 to 400,000 per cm. The index is at 1550 nm, from that spectrum alone. The index leaves out the defects' absorption, below the Tauc gap or under 0.25 eV in r²SCAN. From that cut up to the foot of the range of Tauc's fit, or to 0.2 eV above the cut if that is higher, ε₂ is capped by a curve of Tauc's form, (1 − cut/E)², which is scaled to meet the spectrum there, so that ε₂ falls to zero with no step. That shape is a choice. The cut, and the share of ε₂ that the cap keeps, are the whole glass's. A nearly gapless cell's index can be a fifth from the others'.", "check_against_measurements": "None of these values has been checked against measurements.", "atoms_in_the_cell": {"As": 10, "Ga": 12, "Ge": 6, "Se": 72}, "density_g_per_cm3": 4.486, "youngs_modulus_gpa": null, "mean_coordination": 2.58, "mean_bond_length_angstrom": 2.407, "formation_energy_ev_per_atom": -0.184, "static_dielectric_constant": 12.184, "refractive_index": 2.742, "tauc_gap_ev": 1.548, "bulk_modulus_gpa": null, "shear_modulus_gpa": null, "electronic_dielectric_constant": 7.779, "hse06_gap_between_levels_at_gamma_ev": 1.441, "failures": [], "structure_relaxed_by_dft": {"cubic_cell_side_angstrom": 14.183, "positions_angstrom": {"As": [[13.464, 4.328, 1.131], [8.846, 13.302, 8.04], [1.771, 7.845, 11.733], [5.874, 13.551, 4.425], [4.244, 10.818, 8.237], [6.375, 1.661, 1.197], [0.895, 4.417, 9.22], [7.483, 5.805, 12.369], [0.862, 0.891, 8.186], [2.15, 11.388, 3.034]], "Ga": [[0.89, 0.866, 1.225], [9.348, 7.602, 6.636], [5.258, 11.442, 1.868], [3.169, 6.881, 7.151], [9.908, 6.37, 0.926], [4.125, 0.028, 7.389], [10.416, 0.596, 10.74], [12.788, 9.522, 2.57], [9.67, 11.166, 10.724], [6.299, 6.195, 6.935], [12.955, 6.02, 7.203], [12.894, 7.591, 13.341]], "Ge": [[11.067, 5.296, 4.322], [7.051, 11.081, 13.147], [13.861, 13.623, 11.09], [12.08, 12.651, 7.549], [9.236, 0.762, 3.437], [4.377, 9.749, 11.222]], "Se": [[7.919, 9.526, 6.657], [7.803, 6.464, 1.975], [2.09, 7.572, 1.784], [0.614, 9.025, 13.479], [1.023, 9.104, 3.271], [3.158, 1.746, 4.31], [5.048, 13.921, 2.109], [10.63, 0.16, 1.591], [6.459, 6.813, 0.065], [4.031, 7.9, 12.652], [8.422, 13.325, 10.5], [11.733, 11.135, 11.957], [11.79, 13.574, 12.381], [13.198, 2.127, 0.27], [9.79, 6.076, 12.739], [12.681, 4.428, 8.938], [7.648, 2.493, 3.072], [3.086, 11.034, 0.936], [5.561, 4.784, 5.041], [5.783, 12.432, 7.396], [10.986, 1.742, 4.728], [8.058, 13.235, 13.518], [8.228, 12.962, 4.248], [5.203, 11.266, 4.255], [11.379, 8.374, 0.898], [9.44, 2.64, 13.47], [13.335, 5.494, 4.916], [10.845, 0.603, 8.35], [6.218, 8.236, 5.595], [4.015, 4.267, 12.288], [10.636, 2.829, 11.468], [10.093, 11.11, 8.302], [9.698, 12.365, 0.858], [7.295, 3.408, 12.938], [13.216, 5.232, 13.128], [5.214, 2.104, 6.962], [7.27, 2.59, 9.986], [2.741, 14.037, 9.304], [4.935, 11.801, 12.324], [0.973, 6.683, 8.19], [4.904, 3.52, 1.763], [8.489, 5.664, 7.682], [3.366, 5.519, 4.919], [3.679, 2.462, 10.83], [5.648, 1.148, 10.857], [9.9, 3.654, 5.654], [2.442, 14.057, 5.611], [12.116, 9.596, 4.864], [14.025, 1.657, 10.352], [1.068, 9.832, 7.129], [9.894, 7.346, 4.298], [11.545, 8.019, 7.761], [8.258, 9.564, 11.815], [1.166, 2.205, 3.19], [5.894, 9.574, 9.383], [7.408, 1.799, 7.708], [3.919, 7.111, 3.11], [1.641, 3.081, 7.369], [0.079, 12.847, 2.495], [4.671, 5.982, 8.653], [12.933, 11.443, 1.15], [13.826, 12.205, 9.185], [11.027, 4.446, 2.032], [10.663, 7.424, 9.913], [13.994, 10.991, 5.535], [2.289, 0.416, 13.528], [1.253, 12.68, 12.636], [3.374, 9.214, 6.312], [3.172, 3.486, 0.208], [12.423, 8.5, 11.109], [6.988, 10.093, 1.074], [2.164, 9.826, 10.356]]}}, "notes_on_the_results": {"why_null": "Values of youngs_modulus_gpa, bulk_modulus_gpa and shear_modulus_gpa that aren't known to be sound are left out."}, "run_times": ["melt and quench on a learned NEP in LAMMPS, and an anneal on PET-MAD-S 1.6, of which only 4 hot melts are used here, 6 runs (100 atoms): 693 to 1,139 s each on 4 vCPUs (AMD EPYC, Intel Xeon).", "r²SCAN+rVV10 dynamics in the DFT code, for one of a quench's four stages, 16 runs (100 atoms): 205 to 269 s each on one H100.", "r²SCAN+rVV10 relaxation, 4 runs (100 atoms): 118 to 188 s each on 8 vCPUs (Intel Xeon).", "r²SCAN optical spectrum and HSE06 levels in the DFT code, 4 runs (100 atoms): 130 to 395 s each on 16 vCPUs (AMD EPYC, Intel Xeon).", "r²SCAN+rVV10 elastic constants in the DFT code, with the ions' moves proposed by the learned potential PET-MAD-S 1.6, 4 runs (100 atoms): 185 to 403 s each on 16 vCPUs (AMD EPYC, Intel Xeon).", "r²SCAN response to a field in the DFT code, 4 runs (100 atoms): 20 to 22 s each on one H100.", "r²SCAN+rVV10 force constants in the DFT code, along moves proposed by the learned potential PET-MAD-S 1.6, 4 runs (100 atoms): 109 to 228 s each on 16 vCPUs (AMD EPYC, Intel Xeon)."]}